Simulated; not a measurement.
{"formula": "Ti5V(PO4)6", "space_group": "P1", "property": "effective masses", "method": {"name": "r²SCAN+U without spin–orbit coupling or phonons, as the bare bands' conductivity masses, averaged over each edge's carriers at 300 K", "program": "The DFT code and BoltzTraP2 26.3.1"}, "notes": ["A carrier's mass is the harmonic mean over directions.", "The distance to the next band is the least at one k-point, among the states within 0.1 eV of the edge.", "The moments are held in their order, which a real crystal may have lost at 300 K. Another order, even of nearly the same energy, can halve or double a heavy mass.", "Values are capped at 50 mₑ. A heavier mass is only rough, and the interpolation's noise can make it far too light.", "These masses can depend strongly on the U, and with the same U two codes differed by a quarter in one of our tests. Real carriers in such a crystal may hop as small polarons, which are left out.", "The remaining notes are on the crystal's structure and ground state.", "In our tests on oxides, the gap in r²SCAN with a U missed measured ones by 0.5 eV on average, and was about as often too wide as too narrow.", "r²SCAN+U can choose the wrong magnetic order, or give one to a crystal that really has none.", "With a U, an order of the d orbitals can distort a crystal far more than it really does."], "caution": "Some of these results are doubtful; see the notes after them.", "values": {"electron_mass_mₑ": "over 50", "electron_masses_by_direction_mₑ": {"along [1−10]": "over 50", "at 8° from [11−1]": "over 50", "at 5° from c": "over 50"}, "electron_density_of_states_mass_mₑ": 21, "effective_density_of_conduction_states_at_300_K_per_cm3": 2.4e+21, "distance_to_the_next_conduction_band_of_its_spin_eV": 0.02, "hole_mass_mₑ": "over 50", "hole_masses_by_direction_mₑ": {"at 6° from [111]": "over 50", "at 15° from the normal to the ab plane": "over 50", "at 3° from [1−10]": "over 50"}, "hole_density_of_states_mass_mₑ": 16, "effective_density_of_valence_states_at_300_K_per_cm3": 1.6e+21, "distance_to_the_next_valence_band_of_its_spin_eV": 0.31}, "structure": {"cell": {"a": 8.364, "b": 8.408, "c": 8.456, "alpha": 61.93, "beta": 62.29, "gamma": 62.3}, "sites": [["Ti", "1a", 0, 0, 0], ["Ti", "1a", 0.1412, 0.1419, 0.1413], ["Ti", "1a", 0.3562, 0.3578, 0.3539], ["Ti", "1a", 0.4977, 0.4999, 0.4968], ["Ti", "1a", 0.6401, 0.6393, 0.6393], ["V", "1a", 0.8548, 0.8587, 0.8562], ["P", "1a", 0.0398, 0.748, 0.4559], ["P", "1a", 0.2455, 0.5468, 0.9532], ["P", "1a", 0.4558, 0.0401, 0.7458], ["P", "1a", 0.5462, 0.9564, 0.2457], ["P", "1a", 0.7476, 0.457, 0.0392], ["P", "1a", 0.9547, 0.2456, 0.5439], ["O", "1a", 0.0511, 0.9051, 0.2573], ["O", "1a", 0.0914, 0.747, 0.9391], ["O", "1a", 0.1087, 0.3189, 0.5039], ["O", "1a", 0.1722, 0.3938, 0.9922], ["O", "1a", 0.2415, 0.5964, 0.4353], ["O", "1a", 0.255, 0.0513, 0.9006], ["O", "1a", 0.3171, 0.5043, 0.1081], ["O", "1a", 0.395, 0.9953, 0.1704], ["O", "1a", 0.3994, 0.5634, 0.7562], ["O", "1a", 0.4383, 0.24, 0.594], ["O", "1a", 0.4973, 0.8875, 0.6727], ["O", "1a", 0.5021, 0.1098, 0.3191], ["O", "1a", 0.5619, 0.7567, 0.3986], ["O", "1a", 0.5947, 0.4383, 0.2368], ["O", "1a", 0.6081, 0.9997, 0.8206], ["O", "1a", 0.6754, 0.497, 0.8857], ["O", "1a", 0.7477, 0.9454, 0.0932], ["O", "1a", 0.7543, 0.3984, 0.5613], ["O", "1a", 0.8175, 0.6124, 0.0005], ["O", "1a", 0.8883, 0.6724, 0.4932], ["O", "1a", 0.9026, 0.2571, 0.0541], ["O", "1a", 0.9426, 0.0896, 0.7427], ["O", "1a", 0.995, 0.1744, 0.3911], ["O", "1a", 0.9982, 0.8166, 0.6099]], "relaxed_in": "r²SCAN+U (U = 1.4 eV on Ti and 1 eV on V)", "starting_structure": "a calculated one from the Alexandria database"}, "ground_state": {"method": "r²SCAN+U", "program": "dft", "energy_above_hull_meV_per_atom": 51, "magnetic_order": "antiferromagnetic", "kind_of_order_is_decided_in_this_method": false}, "notes_on_the_results": {"notes": ["Electrons: 82 mₑ along [1−10], 2500 at 8° from [11−1] and 4200 at 5° from c, with a harmonic mean of 230. Their density-of-states mass, with all bands and valleys, is 21.0 mₑ. At the edge's own wavevector, the next band of its spin lies 0.03 eV higher. Among the states within 0.1 eV of the edge, that vertical distance falls to about 0.02 eV.", "Holes: 73 mₑ at 6° from [111], 1100 at 15° from the normal to the ab plane and 3200 at 3° from [1−10], with a harmonic mean of 200. Their density-of-states mass, with all bands and valleys, is 16.0 mₑ. At the edge's own wavevector, the next band of its spin lies 0.35 eV lower. Among the states within 0.1 eV of the edge, that vertical distance falls to about 0.31 eV.", "The gap of these bands, 0.59 eV, is well under HSE06's, 1.45, but HSE06 can overstate the gaps of such compounds, so either may be the nearer.", "The real crystal may be a metal, without these band edges.", "The magnetic cell is twice as large as the crystal's primitive cell. That folds the bands, so the next band can be the same one, brought from another wavevector.", "A check of the slopes at some points suggests that the interpolation makes the holes about 9% too heavy.", "The remaining notes are on the crystal's structure and ground state.", "The crystal's structure is within 0.1 Å of space group R3.", "The crystal's relaxation began in space group R3 with 36 atoms in the primitive cell, and didn't keep that symmetry.", "The magnetic order is undecided, since the lowest states are too close to rank with confidence.", "Against the structure on which the magnetic orders were first compared, the lowest one's relaxation strains the crystal by up to 1.8% and shifts atoms by up to 0.14 Å."], "on_the_method": {"known_error": "We have no test on magnets or on bands as narrow as its electrons' and holes', whose masses depend strongly on the functional and the U, and whose real carriers often hop as small polarons."}}, "run_times": {"this_property": ["r²SCAN+U single point with band energies, 5 runs (72 atoms, 54 k-points, spin-polarised): from 2.1 min (bands at 1 k-point) to 20 min (bands at 320 k-points) on 16 vCPUs (AMD EPYC), summing to 41 min.", "BoltzTraP2, band interpolation and Boltzmann transport (72 atoms, 12 bands, 36 irreducible k-points): 3 s on 4 vCPUs (AMD EPYC).", "Together these used 11 vCPU-hours."]}}